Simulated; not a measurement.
{"property": "capture of carriers at a defect's level", "host": "monoclinic HfO₂", "formula": "HfO2", "space_group": "P2_1/c", "defect": "an interstitial O next to an interstitial O", "symbol": "O_i–O_i", "level": "(0/-1)", "method": "Every value is calculated by DFT, and not measured, in our plane-wave PAW DFT code. Each is under its method's name: the screened hybrid HSE06; DD-r²SCAN, which is r²SCAN with a share of 1/ε∞ = 0.22 of unscreened exact exchange; the middle-range hybrid HISS; or plain r²SCAN, whose gap is too narrow. The cell has 144 sites, on r²SCAN's lattice, with one mean-value k-point and smooth cutoffs centred on 510 eV (HSE06 and HISS) and 540 eV (DD-r²SCAN and r²SCAN). Each charge's start came from a search of many sites, shapes and spins in r²SCAN and HSE06, on an earlier build. HSE06 relaxed those starts. To find two states that a downhill path joins, one charge's structure is then given the other charge and relaxed. Each method relaxed both states at those spins, and followed each along the line through the minima, with closed shells kept unpolarised. Lower electronic states were searched for at both minima's structures, and not at the other points. The points take a looser SCF tolerance than the default, which moved a test's energy by under 0.2 meV. Where the carrier leaves its orbital on the defect, the difference of the two curves is extended as a straight line. Levels have Kumagai and Oba's correction (Phys. Rev. B 89, 195205), and count from that method's own band edges. The ions beyond the cell are added, as a second vibration that a point charge displaces, to the relaxation energies, Huang–Rhys factors, light, barriers and cross-sections. Cross-sections follow Alkauskas, Yan and Van de Walle (Phys. Rev. B 90, 075202), on each method's anharmonic curves. All take HSE06's electron–phonon coupling with the bands within 26 meV of the edge, uncorrected for the cell's charge, and a point charge's Sommerfeld factor at HSE06's harmonic mean mass. That analysis is by our own code. There is no spin–orbit coupling, dispersion term, vibrational entropy or narrowing of the gap by vibrations.", "lab_check": {"result": "This kind missed most of the marks that were set before it was compared with measurements. Only its levels passed. The figures are HSE06's, mostly for Si, Ge and GaN, and no gate oxide or silicon nitride was checked.", "levels": "Passed in HSE06 and DD-r²SCAN, and missed in the other two. 55 of 57 were found, and missed by 0.13 eV on average (10% of the gap), and by up to 0.67. DD-r²SCAN's missed by 0.13, HISS's by 0.18 and r²SCAN's by 0.28. Differences within a host missed by 0.14 eV, which is 90% of their mean size, though those over 0.2 eV had the right sign in 93% of pairs. The only three in oxides (Ga₂O₃ and ZnO) were all about 0.4 eV too shallow (34 to 71% of their depth). HSE06's gaps of GaN and AlN are 8% too narrow, and the other hybrids' 5 to 16% too wide. Oxides' gaps may be further off.", "relaxation_energies": "Missed. 20 were too large by 0.17 eV on average (53% of the measured mean), as an offset and not a factor, and the other hybrids' were larger still. In GaN about 0.07 eV of that comes from how the measured ones are defined. Changes within a host were good to 28%, and those over 0.1 eV had the right sign in 96% of pairs. Ten phonon energies were 37% too low, largely as they leave out the ions beyond the cell.", "light": "Missed. All 16 energies were too low, by 0.45 eV on average (17%; DD-r²SCAN's missed by 12% and HISS's by 11%) and by up to 1.3 in ZnO, though changes over 0.2 eV within a host all had the right sign. Ten widths in GaN were within 11% on average, but their order was unreliable.", "cross_sections": "Missed badly. 30 of 44 got a value. The 16 that release under three times their relaxation energy were off by a median factor of 10, and by up to 10⁵. The other 14 were off by a median factor of about 6,000, and by up to 10¹⁰ or more, nearly all too low, as were all 7 at attractive centres.", "barriers": "Missed. The cross-sections' own had a value for only 11, which missed by 0.02 eV on average, or as much as their size. Of the 16 classical barriers on the curves, 8 were under 0.1 eV, and the rest were 0.12 to 2.3 eV. So a high barrier or a small cross-section here doesn't show that the real capture is slow."}, "known_error": "A random sample, of 69 levels of 25 defects, was repeated in HSE06 in a cell about twice as large, at one k-point. In gaps over 2 eV the levels moved by 0.3% of the gap on average, the relaxation energies by 1.5% of their mean and the barriers by 5% of theirs. In narrower gaps those were 1.3%, 7% and 27%, the last mostly in a few cases. Cross-sections typically moved under twofold, but at worst by over 10⁵ (in Ge). By the later, fuller set of those repeats, about one in nine distances between the minima, and one in seven Huang–Rhys factors, moved by 10% or more. Searching 26 crossings in all coordinates changed their barriers by about 20% of their mean, and lowered 5 by over 0.1 eV. In a small cell, VASP's HSE06 repeated 172 sums of the two relaxation energies to 0.3% of their mean in the wider gaps, and to 0.5% in the narrower. In one more it ended in another electronic state, and was 55% higher. A barrier that rests on an extended curve is rough. Searching 61 defects again, with three times the random moves, found a lower state at 7 of their 183 stable charges (4%).", "definitions": "Q is the mass-weighted distance along the straight line from the higher charge's minimum (x = 0) to the lower's (x = 1). A charge's relaxation energy is its energy at the other's structure above its own minimum. Its phonon energy is from the cell's curvature along Q about that minimum, and its Huang–Rhys factor counts the phonons in its relaxation. A barrier on the curves is the least classical energy at which the two states meet, with the carrier at its band's edge. Tunnelling or a crossing off the line can make a real activation energy far lower, and a repulsive centre's field adds to it. Marcus's is (released − λ)²/4λ, for the mean relaxation energy λ, where the two are within twofold. A capture is inverted if it releases more than the final charge's relaxation energy. Light's energies are vertical ones, between the level and that band's edge. They're given where they lie in the gap and both charges keep the carrier on the defect, and don't show that it glows. A width is at half height, for a Gaussian. It takes one vibration along the line for all those in the cell, and so is narrower than they would give wherever soft and stiff ones both take part. A cross-section is for direct capture by many phonons alone, into one final structure, and is the coefficient over √(3kT/m), with the density-of-states mass. It leaves out capture through excited or hydrogen-like states, other vibrations, Auger capture and light, so a real one can be far larger. The carrier is taken to be in its band, though many oxides trap holes by themselves. A host's atom between the sites, with an empty site beside it, has sometimes just swung aside by about 1 Å, with its bonds whole. A small v is a vacancy.", "notes_with_values_in_HSE06_unless_they_name_another_method": ["In this host HSE06 traps a hole with no defect, about 0.11 eV from its band's edge. So a defect binds one only by as much as its level is deeper than that.", "Some of these results are doubtful; see the notes after them."], "band_gap_eV": {"HSE06": 5.72, "DD-r²SCAN": 6.58, "HISS": 6.58, "r²SCAN": 4.59}, "level_above_valence_band_eV": {"HSE06": 2.92, "DD-r²SCAN": 3.24, "HISS": 3.53, "r²SCAN": 1.94}, "distance_between_the_minima_u½Å": {"HSE06": 5.94, "DD-r²SCAN": 5.97, "HISS": 6.02, "r²SCAN": 6.03}, "longest_move_of_an_atom_Å": {"HSE06": 0.82, "DD-r²SCAN": 0.84, "HISS": 0.87, "r²SCAN": 0.82}, "part_of_each_relaxation_energy_from_ions_beyond_the_cell_eV": 0.28, "states": [{"charge": 0, "net_spin_μB": 0, "structure_in_HSE06": "One O lies 0.78 Å from a 3-fold site of O, with 1 O at 1.45 Å and 3 Hf at 2.18 to 2.49 Å. One O lies 0.74 Å from a 3-fold site of O, with 1 O at 1.45 Å and 3 Hf at 2.17 to 2.44 Å. Those two atoms are 6.21 Å apart.", "relaxation_energy_eV": {"HSE06": 2.79, "DD-r²SCAN": 2.9, "HISS": 3.31, "r²SCAN": 2.09}, "phonon_energy_meV": {"HSE06": 37, "DD-r²SCAN": 37, "HISS": 39, "r²SCAN": 34}, "Huang_Rhys_factor": {"HSE06": 72.0, "DD-r²SCAN": 74.0, "HISS": 81.0, "r²SCAN": 56.0}}, {"charge": -1, "net_spin_μB": 1, "structure_in_HSE06": "One O lies between the sites, with 4 O at 2.02 to 2.56 Å and 3 Hf at 2.09 to 2.36 Å. One O lies 0.90 Å from a 3-fold site of O, with 1 O at 1.45 Å and 3 Hf at 2.17 to 2.78 Å. Those two atoms are 4.47 Å apart.", "relaxation_is_a_rough_one_from_an_extended_curve_in": "HSE06, DD-r²SCAN, HISS and r²SCAN", "relaxation_energy_eV": {"HSE06": 3.79, "DD-r²SCAN": 3.97, "HISS": 4.25, "r²SCAN": 3.32}, "phonon_energy_meV": {"HSE06": 27, "DD-r²SCAN": 27, "HISS": 28, "r²SCAN": 26}, "Huang_Rhys_factor": {"HSE06": 130.0, "DD-r²SCAN": 140.0, "HISS": 150.0, "r²SCAN": 120.0}}], "electron_capture": {"reaction": "O_i–O_i(0) + e⁻ → O_i–O_i(-1)", "centre": "neutral", "energy_released_eV": {"HSE06": 2.8, "DD-r²SCAN": 3.34, "HISS": 3.04, "r²SCAN": 2.65}, "barrier_rests_on_an_extended_curve_in": "DD-r²SCAN and r²SCAN", "barrier_on_the_curves_eV": {"HSE06": 0.09, "DD-r²SCAN": 0.03, "r²SCAN": 0.05}, "Marcus's_barrier_eV": {"HSE06": 0.02, "DD-r²SCAN": 0.0, "HISS": 0.04, "r²SCAN": 0.0}, "absorbed_light_that_frees_the_carrier_eV": {"HSE06": 5.6, "DD-r²SCAN": 6.25, "HISS": 6.35}, "direct_multiphonon_cross_section_at_300_K_cm²": {"HSE06": 1.9e-16, "DD-r²SCAN": 1.4e-15, "HISS": 6.5e-17, "r²SCAN": 8.1e-16}, "its_range_among_the_hybrids_in_decades": 1.3, "in_HSE06": {"coupling_eV_per_u½Å": 0.0087, "coupling_taken_at": "O_i–O_i(-1)", "Sommerfeld_factor_at_300_K": 1.0, "coefficient_at_300_K_cm³_per_s": 1.8e-09, "cross_section_cm²": {"150 K": 7.8e-17, "450 K": 3e-16}, "its_activation_energy_near_300_K_eV": 0.03}}, "hole_capture": {"reaction": "O_i–O_i(-1) + h⁺ → O_i–O_i(0)", "centre": "attractive", "energy_released_eV": {"HSE06": 2.92, "DD-r²SCAN": 3.24, "HISS": 3.53, "r²SCAN": 1.94}, "barrier_on_the_curves_eV": {"HSE06": 0.0, "DD-r²SCAN": 0.03, "HISS": 0.01, "r²SCAN": 0.01}, "Marcus's_barrier_eV": {"HSE06": 0.01, "DD-r²SCAN": 0.0, "HISS": 0.0, "r²SCAN": 0.05}, "emitted_light_eV": {"HSE06": 0.12, "DD-r²SCAN": 0.34, "HISS": 0.23}, "no_cross_section": "No usable electron–phonon coupling was obtained."}, "agreement_between_methods": {"the_level_lies": {"in the gap's upper half": "HSE06 and HISS", "in the gap's lower half": "DD-r²SCAN and r²SCAN"}, "the_lower_barrier_on_the_curves_is": {"the hole's": "HSE06 and HISS", "neither, within 0.05 eV or both too high": "DD-r²SCAN and r²SCAN"}, "the_electron's_capture_is": {"not inverted": "HSE06, DD-r²SCAN, HISS and r²SCAN"}, "the_hole's_capture_is": {"inverted": "HSE06, DD-r²SCAN and HISS", "not inverted": "r²SCAN"}, "range_of_λ_among_the_hybrids_as_percent_of_its_mean": 14}, "atoms_in_HSE06": {"orbital_that_takes_the_carrier": "By Löwdin's projections at x = 0.43 and one k-point, which can make like atoms differ, it has 44% on O3 (mostly p) and 43% on O2 (mostly p), and 1% on the half of the atoms that is furthest from the defect.", "bonds_and_near_distances_that_change_most_Å_from_0_to_-1": ["O3–Hf1 2.292 → 3.017", "Hf6–O3 3.058 → 2.364", "O2–O3 1.453 → 2.018", "Hf6–O1 2.495 → 2.779", "Hf5–O2 2.435 → 2.253", "Hf7–O1 3.075 → 2.919"], "columns": "atom | place at x = 0, in Å from the defect's middle | move to x = 1, in Å | moments at x = 0 and 1, in μB | Bader charges likewise", "nearest_atoms": ["O1 | -1.04 -1.30 2.62 | 0.01 -0.02 0.18 | 0.00 0.00 | -0.73 -0.73", "O2 | 1.04 1.30 -2.62 | -0.12 -0.11 0.11 | 0.00 0.39 | -0.73 -1.12", "O3 | 0.42 0.27 -1.81 | 0.09 -0.63 0.52 | 0.00 0.53 | -0.74 -1.00", "O4 | -0.42 -2.28 1.74 | -0.01 0.15 0.01 | 0.00 0.00 | -0.74 -0.75", "Hf1 | -1.03 1.93 -2.45 | 0.00 0.02 -0.04 | 0.00 0.00 | 2.77 2.76", "Hf2 | 1.03 -0.66 2.40 | -0.01 0.04 0.05 | 0.00 0.00 | 2.77 2.76", "Hf3 | -1.91 -3.34 2.88 | 0.01 0.03 -0.01 | 0.00 0.00 | 2.77 2.76", "Hf4 | 1.92 -0.76 -2.95 | -0.10 0.04 0.08 | 0.00 0.00 | 2.77 2.77", "Hf5 | 1.46 1.46 -0.23 | -0.08 -0.08 -0.09 | 0.00 0.00 | 2.78 2.77", "Hf6 | -1.46 -1.10 0.17 | 0.14 0.08 -0.12 | 0.00 0.01 | 2.78 2.79", "O5 | 0.07 3.55 -3.10 | 0.02 -0.01 -0.02 | 0.00 0.01 | -1.35 -1.35", "O6 | -0.06 0.96 3.07 | 0.00 0.01 0.12 | 0.00 0.00 | -1.34 -1.33", "O7 | 2.98 0.36 -1.24 | 0.08 0.01 0.00 | 0.00 0.00 | -1.41 -1.41", "O8 | -2.97 -2.23 1.17 | 0.06 0.04 -0.04 | 0.00 0.00 | -1.41 -1.41", "O9 | 0.21 0.00 0.61 | -0.14 0.23 0.26 | 0.00 0.02 | -1.34 -1.32", "Hf7 | -2.31 -1.14 5.42 | 0.01 -0.01 0.01 | 0.00 0.00 | 2.77 2.77", "O10 | -0.20 -2.51 -0.68 | -0.06 -0.14 0.09 | 0.00 0.03 | -1.35 -1.32"]}, "curves_in_HSE06": {"columns": "x | Q in u½Å | the cell's energy in eV above its own minimum, of O_i–O_i(0) | of O_i–O_i(-1). Brackets mark a point that the curve leaves out, as one charge's electrons are changing their state there or before it, and a dash one that wasn't obtained.", "points": ["-0.57 | -3.37 | 2.621 | (5.549)", "-0.44 | -2.58 | 1.427 | (4.362)", "-0.30 | -1.79 | 0.629 | (3.570)", "-0.17 | -1.01 | 0.184 | (3.130)", "0.00 | 0.00 | 0.000 | (2.950)", "0.14 | 0.85 | 0.104 | 2.586", "0.29 | 1.70 | 0.375 | 1.768", "0.43 | 2.54 | 0.756 | 1.092", "0.57 | 3.39 | 1.197 | 0.593", "0.71 | 4.24 | 1.655 | 0.256", "0.86 | 5.09 | 2.097 | 0.063", "1.00 | 5.94 | 2.510 | 0.000", "1.21 | 7.20 | 3.098 | 0.138", "1.44 | 8.57 | 3.793 | 0.596", "1.69 | 10.01 | (4.477) | 1.288", "2.05 | 12.18 | – | 2.799"]}, "host_crystal": {"primitive_cell_Å": ["5.1136 0.0000 -0.0068", "0.0000 5.1816 0.0000", "-0.8647 0.0000 5.2237"], "supercell_matrix": [[-1, 2, -1], [1, 2, 1], [2, -1, -1]], "nearest_image_Å": 12.4, "means_over_directions_in_r²SCAN": {"optical_permittivity": 4.55, "static_permittivity": 17.6, "mean_longitudinal_optical_phonon_meV": 83}, "masses_of_one_band_and_valley_in_HSE06": {"electron": {"density_of_states": 1.6, "harmonic_mean": 1.3}, "hole": {"density_of_states": 3.1, "harmonic_mean": 2.7}}}, "notes_on_the_results": {"notes_with_values_in_HSE06_unless_they_name_another_method": ["At the other charge's structure O_i–O_i(0) has a lower electronic state than the one whose values are given: by 0.17 eV in HSE06 (net spin 0 μB), 0.27 eV in DD-r²SCAN (net spin 0 μB), 0.31 eV in HISS (net spin 0 μB) and 0.13 eV in r²SCAN (net spin 0 μB).", "In O_i–O_i(0) the parts have moved apart.", "O_i–O_i(-1) is never the lowest charge (a negative U), by at least 0.45 eV: 0 and -2 are equal at 2.33 eV from the valence band's edge.", "In HSE06, DD-r²SCAN, HISS and r²SCAN an atom moves by over 0.6 Å, so one straight vibration describes the change only roughly."]}, "run_times": ["HSE06 relaxation and search for lower electronic states in our DFT code, 3 runs (146 atoms): 33 to 36 s each on one H100.", "HSE06 in our DFT code: both charges' relaxations, the points of both curves, and the searches for lower electronic states (146 atoms): 340 s on one H100.", "HSE06 relaxation of the perfect supercell, and band edges in the primitive cell, in our DFT code (144 atoms): 19 s on one H200.", "HSE06 electron–phonon couplings with the band edges in our DFT code (146 atoms): 111 s on one H100.", "DD-r²SCAN in our DFT code: both charges' relaxations, the points of both curves, and the searches for lower electronic states (146 atoms): 409 s on one H100.", "DD-r²SCAN relaxation of the perfect supercell, and band edges in the primitive cell, in our DFT code (144 atoms): 17 s on one H200.", "HISS in our DFT code: both charges' relaxations, the points of both curves, and the searches for lower electronic states (146 atoms): 386 s on one H100.", "HISS relaxation of the perfect supercell, and band edges in the primitive cell, in our DFT code (144 atoms): 49 s on one H200.", "r²SCAN in our DFT code: both charges' relaxations, the points of both curves, and the searches for lower electronic states (146 atoms): 2,120 s on 32 vCPUs (AMD EPYC 9755).", "r²SCAN relaxation of the perfect supercell, and band edges in the primitive cell, in our DFT code (144 atoms): 20 s on 32 vCPUs (AMD EPYC)."]}